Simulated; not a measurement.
{"material": "amorphous Sb₂₂As₂₀S₃₂Se₂₆", "family": "infrared chalcogenide glasses", "design": {"base": "S", "second": "As", "second_percent": 20, "third": "Se", "third_percent": 26, "fourth": "Sb", "fourth_percent": 22}, "nominal_atomic_percent": {"As": 20.0, "S": 32.0, "Sb": 22.0, "Se": 26.0}, "method": "One cell of this glass, which learned potentials quenched from the melt and DFT then relaxed. One cell's values scatter about the glass's. The melts were cooled under a load, which was chosen to bring six trial glasses near their measured densities. So fast a quench leaves more disorder than a real glass has, and the composition may really crystallise or unmix. VASP then calculated the cells in r²SCAN+rVV10 at one k-point, without spin. A learned potential proposes how the ions follow a strain or a field, and directions in which it slides are pinned. That can leave one cell's modulus a fifth too high. The moduli are Voigt's averages, an upper bound. Neighbours are counted within 0.4 Å of the sum of their covalent radii but not across four-membered rings, and their means are over the atoms. The mean bond length averages each kind of bond's median. The formation energy is from the elements' crystals and molecules, with no correction. The electrons' responses are plain r²SCAN's. The spectrum is of independent electrons on a finer mesh, with the empty bands raised by HSE06's shift. Tauc's line is fitted where α is 100,000 to 400,000 per cm. The index is at 1550 nm, from that spectrum alone. The index leaves out the defects' absorption, below the Tauc gap or under 0.25 eV in r²SCAN. A nearly gapless cell's index can be a fifth from the others'.", "check_against_measurements": {"summary": "Against measurements on chalcogenide films and glasses, this method's mean error, and its root-mean-square error in a change, were: density 3% low and 4% (32 cases, and 1 with no value); Young's modulus 14% low and 20% (32 cases); index 7% high and 11% (18 cases); dielectric constant κ 4% high and 24% (8 cases, and 2 with no value); Tauc gap 22% low and 29% (27 cases). Over amorphous materials of all sorts, they were 1% high and 2% for 50 bond lengths, and 1% high and 13% for 53 coordination numbers. Between like materials the Tauc gap did no better than predicting no change. There were too few cases to judge dielectric constant κ. No formation energy or thermal conductivity was compared.", "properties": {"density": {"bar": "met", "least_change_taken_as_resolved": "10%"}, "Young's modulus": {"bar": "missed, with an error in a change of 20%, against a bar of 13% and 44% for predicting no change", "least_change_taken_as_resolved": "22%"}, "refractive index": {"bar": "missed, with an error in a change of 11%, against a bar of 3.5% and 22% for predicting no change", "least_change_taken_as_resolved": "13%"}, "mean bond length": {"bar": "missed, with an error in a change of 2.7% among films, against a bar of 2% and 22% for predicting no change", "least_change_taken_as_resolved": "4%"}, "mean coordination number": {"bar": "missed, with an error in a change of 13% (15% among films), against a bar of 10% and 69% for predicting no change", "least_change_taken_as_resolved": "17%"}}, "failed": {"Tauc gap, between like materials": "an error in a change of 29%, against a bar of 9% and 24% for predicting no change"}}, "atoms_in_the_cell": {"As": 20, "S": 32, "Sb": 22, "Se": 26}, "density_g_per_cm3": 4.287, "youngs_modulus_gpa": 19.688, "mean_coordination": 2.46, "mean_bond_length_angstrom": 2.477, "formation_energy_ev_per_atom": -0.13, "static_dielectric_constant": 16.789, "refractive_index": 2.92, "tauc_gap_ev": 1.586, "bulk_modulus_gpa": 15.644, "shear_modulus_gpa": 7.63, "electronic_dielectric_constant": 8.12, "hse06_gap_between_levels_at_gamma_ev": 1.546, "failures": [], "structure_from_the_learned_potential": {"cubic_cell_side_angstrom": 14.143, "positions_angstrom": {"As": [[12.789, 4.777, 10.666], [2.688, 1.892, 13.557], [6.915, 9.196, 0.998], [9.079, 12.407, 12.525], [10.781, 11.981, 6.79], [0.106, 6.969, 6.108], [10.217, 4.033, 12.701], [0.522, 1.917, 9.917], [5.378, 0.715, 7.626], [10.195, 2.52, 4.81], [4.796, 10.532, 1.268], [2.236, 13.853, 7.038], [5.207, 8.758, 4.884], [3.391, 12.873, 3.86], [7.997, 8.354, 11.968], [11.389, 11.488, 12.693], [11.707, 10.981, 2.419], [13.617, 10.202, 7.427], [8.434, 0.693, 5.006], [11.083, 9.424, 11.335]], "S": [[6.731, 10.014, 13.006], [13.389, 2.677, 8.19], [8.67, 5.313, 11.712], [3.914, 1.149, 1.21], [9.128, 5.756, 1.26], [13.027, 11.584, 4.198], [2.739, 10.731, 12.502], [12.547, 8.3, 6.796], [10.328, 2.673, 7.049], [13.48, 3.949, 4.598], [5.134, 9.491, 10.095], [6.186, 4.632, 3.383], [2.504, 2.256, 8.855], [7.257, 8.253, 4.141], [6.118, 13.063, 6.437], [1.858, 8.253, 5.865], [6.869, 6.185, 9.001], [0.838, 2.576, 1.806], [13.335, 9.813, 1.359], [3.546, 12.448, 9.32], [6.796, 0.509, 9.347], [10.54, 9.186, 3.309], [3.524, 5.866, 10.425], [6.182, 7.108, 0.582], [11.471, 3.258, 1.696], [12.246, 13.955, 0.993], [3.188, 8.904, 1.228], [0.557, 3.734, 11.332], [11.798, 10.954, 8.56], [5.75, 9.41, 6.915], [10.243, 6.155, 8.559], [9.653, 13.518, 8.015]], "Sb": [[8.567, 10.443, 4.004], [5.982, 0.93, 13.999], [11.19, 5.548, 2.573], [9.798, 0.37, 1.218], [12.941, 1.902, 3.187], [0.747, 10.339, 3.227], [8.049, 3.622, 2.013], [5.122, 4.49, 9.183], [8.627, 4.509, 9.397], [3.335, 8.322, 12.77], [5.133, 2.58, 4.268], [3.606, 10.022, 8.188], [1.014, 12.237, 10.303], [2.932, 7.026, 8.275], [1.303, 3.354, 6.927], [4.292, 6.653, 2.053], [11.435, 4.893, 6.886], [0.907, 5.427, 14.053], [4.757, 11.581, 11.344], [12.895, 0.881, 12.971], [7.508, 12.389, 8.382], [1.479, 4.3, 3.403]], "Se": [[0.677, 6.51, 2.286], [12.041, 5.672, 12.798], [0.84, 7.68, 12.707], [6.761, 0.807, 3.198], [8.98, 9.607, 10.153], [3.533, 5.151, 0.091], [6.796, 3.392, 13.922], [5.166, 11.055, 3.588], [0.134, 13.362, 8.082], [2.312, 11.752, 5.694], [4.109, 5.221, 6.86], [1.906, 12.424, 2.086], [9.546, 0.613, 12.593], [9.956, 8.637, 13.363], [1.246, 14.129, 13.13], [12.407, 13.095, 11.17], [11.181, 2.949, 10.7], [9.678, 5.027, 4.743], [8.996, 10.339, 6.606], [0.565, 6.071, 8.378], [0.596, 9.703, 9.57], [10.154, 13.558, 3.918], [8.681, 12.221, 0.773], [6.478, 2.658, 6.519], [4.413, 1.275, 11.934], [1.425, 1.144, 5.313]]}}, "structure_relaxed_by_dft": {"cubic_cell_side_angstrom": 14.113, "positions_angstrom": {"As": [[12.663, 4.488, 10.382], [2.522, 1.918, 13.657], [7.066, 8.624, 1.708], [8.894, 12.172, 12.579], [10.96, 11.886, 6.867], [14.056, 7.004, 6.057], [10.145, 4.112, 12.642], [0.565, 1.716, 9.806], [5.607, 0.861, 8.001], [9.895, 2.501, 4.729], [5.377, 10.318, 0.926], [2.272, 13.863, 6.895], [4.713, 9.497, 4.567], [3.604, 13.019, 3.762], [7.998, 8.144, 12.066], [11.317, 11.511, 12.752], [11.999, 11.037, 2.462], [13.693, 10.124, 7.516], [8.503, 0.475, 5.206], [11.132, 9.392, 11.439]], "S": [[6.347, 9.917, 12.982], [13.263, 2.453, 8.192], [8.45, 5.239, 11.652], [3.756, 1.408, 1.409], [9.063, 5.716, 1.277], [13.4, 11.641, 4.156], [2.89, 10.727, 12.364], [12.445, 8.331, 6.934], [10.336, 2.851, 6.9], [13.306, 3.923, 4.518], [5.363, 9.555, 9.872], [6.111, 4.496, 3.437], [2.472, 2.288, 8.718], [6.383, 8.1, 3.826], [6.202, 13.036, 6.97], [1.676, 8.35, 5.893], [6.762, 6.271, 8.918], [0.62, 2.706, 1.406], [13.531, 9.826, 1.331], [3.518, 12.453, 9.258], [7.151, 0.737, 9.623], [10.817, 9.355, 3.525], [3.375, 5.823, 10.313], [6.199, 6.885, 0.584], [11.273, 3.217, 1.741], [11.989, 13.815, 0.964], [3.453, 8.91, 1.073], [0.342, 3.443, 11.355], [11.873, 10.923, 8.708], [5.667, 9.462, 6.596], [10.261, 6.195, 8.607], [9.966, 13.685, 7.835]], "Sb": [[8.828, 10.671, 4.049], [5.779, 0.822, 0.069], [11.182, 5.59, 2.532], [9.571, 0.239, 1.135], [12.355, 1.846, 3.493], [1.099, 10.35, 3.12], [8.024, 3.554, 2.071], [5.051, 4.533, 9.074], [8.551, 4.58, 9.257], [3.429, 8.228, 12.653], [5.224, 2.457, 4.45], [3.744, 10.07, 8.077], [1.21, 12.102, 10.257], [2.823, 7.037, 8.158], [1.125, 3.298, 6.84], [4.144, 6.537, 1.917], [11.304, 5.14, 6.649], [0.864, 5.485, 13.913], [4.969, 11.531, 11.313], [12.762, 0.959, 13.071], [7.905, 12.609, 8.706], [1.385, 4.032, 3.201]], "Se": [[0.898, 6.466, 2.251], [11.926, 5.757, 12.357], [0.882, 7.822, 12.682], [6.838, 0.71, 3.326], [9.013, 9.283, 10.234], [3.51, 5.277, 13.827], [6.778, 3.224, 13.92], [5.606, 11.562, 3.663], [0.252, 13.176, 7.985], [2.49, 11.777, 5.535], [4.0, 5.171, 6.74], [2.24, 12.419, 1.931], [9.091, 0.445, 12.616], [9.909, 8.624, 13.439], [1.08, 0.011, 13.211], [12.256, 13.15, 11.262], [10.901, 2.821, 10.671], [9.746, 5.901, 4.715], [8.992, 10.468, 6.699], [0.477, 6.003, 8.272], [0.721, 9.558, 9.623], [10.001, 13.083, 3.916], [8.525, 11.967, 0.866], [6.764, 2.574, 6.595], [4.271, 0.948, 12.089], [1.203, 1.098, 5.229]]}}, "run_times": ["melt and quench on a learned NEP in LAMMPS, and an anneal on PET-MAD-S 1.6, 6 runs (100 atoms): 773 to 1,222 s each on 4 vCPUs (AMD EPYC, Intel Xeon).", "r²SCAN+rVV10 relaxation in VASP, 6 runs (100 atoms): 381 to 1,585 s each on 16 vCPUs (AMD EPYC, Intel Xeon).", "r²SCAN response to a field in VASP, 4 runs (100 atoms): 1,327 to 2,372 s each on 16 vCPUs (AMD EPYC).", "r²SCAN+rVV10 force constants in VASP, 4 runs (100 atoms): 417 to 1,131 s each on 16 vCPUs (AMD EPYC, Intel Xeon).", "r²SCAN+rVV10 elastic constants in VASP, 6 runs (100 atoms): 644 to 1,311 s each on 16 vCPUs (AMD EPYC).", "HSE06 levels in VASP, 4 runs (100 atoms): 159 to 230 s each on 16 vCPUs (AMD EPYC).", "r²SCAN optical spectrum in VASP, 4 runs (100 atoms): 390 to 714 s each on 16 vCPUs (AMD EPYC, Intel Xeon)."]}